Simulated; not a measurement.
{"formula": "LaZnSbO", "space_group": "P4/nmm", "property": "point defect", "of": {"defect": "La on Zn's site"}, "method": {"name": "r²SCAN supercell at one k-point, searched from several starting structures in PBEsol, corrected for its size, and set against HSE06's band edges", "program": "VASP 6.6.1, with our DFT code for the band edges and the permittivity, and pydefect 0.10.1 for the correction"}, "notes": ["Charges from +1 to −3 were calculated, in a supercell of 48 atoms whose images lie 9.5 Å apart. There, at one mean-value k-point, away from Γ, VASP relaxed 22 defect structures with PBEsol, and then, with r²SCAN, the best at each charge that the defect held. A relaxation stops, often at its first step in the second functional, once it is predicted to gain under 4 meV more in the first or 8 meV in the second, and that gain is counted. One that runs out of steps may have up to 50 meV left. The size correction (after Kumagai and Oba) uses a static permittivity of 24 to 26 by axis, from our DFT code's perturbation theory with r²SCAN. That functional gives this crystal a direct gap of only 0.20 eV, so the permittivity is a rough one, from a coarse k-mesh that avoids the points of high symmetry.", "Where La has a partly filled d or f shell, its levels are less sure, since r²SCAN misplaces such a shell.", "O₂ is taken as no richer than at 1000 K and 1 bar, and all else is at 0 K.", "Only the nearest neighbours are listed, so longer bonds may be left out.", "The remaining notes are on the crystal's structure and ground state.", "With spin–orbit coupling a gap in r²SCAN is usually too narrow, so it needn't be nearer the real one than the gap without."], "caution": "Some of these results are doubtful; see the notes after them.", "structure": {"origin_choice": 2, "cell": {"a": 4.228, "c": 9.602}, "sites": [["La", "2c", 0.25, 0.25, 0.3796], ["Zn", "2a", 0.75, 0.25, 0], ["Sb", "2c", 0.25, 0.25, 0.8226], ["O", "2b", 0.75, 0.25, 0.5]], "relaxed_in": "r²SCAN", "starting_structure": "a calculated one from the Materials Project"}, "values": {"host_band_gap_eV": 0.58, "stable_charges": [1, 0], "transition_levels": [{"charges": "+1/0", "above_valence_band_eV": 0.58, "below_conduction_band_eV": 0.0, "kind": "shallow donor"}], "formation_energy_with_fermi_level_at_valence_band_top_eV": {"+1": 2.58, "0": 3.16, "-1": 3.9}, "formation_energy_with_fermi_level_in_mid_gap_eV": 2.88, "growth_for_these_energies": {"favours_the_defect": "most", "chemical_potentials_from_elements_at_0_K_eV": {"La": -2.51, "Zn": -0.07}, "in_equilibrium_with": ["solid La₂SbO₂ from our own calculations", "solid LaSb from the Materials Project", "solid LaZn₁₃ from the Materials Project"]}, "opposite_growth": {"chemical_potentials_from_elements_at_0_K_eV": {"La": -4.36, "Zn": 0.0}, "in_equilibrium_with": ["elemental Zn", "solid ZnSb₂ (structure by analogy)", "solid ZnO from the Materials Project"], "adds_to_formation_energy_eV": 1.93}}, "ground_state": {"method": "r²SCAN", "program": "our DFT code", "energy_above_hull_meV_per_atom": 0, "magnetic_order": "none"}, "notes_on_the_results": {"notes": ["Aligned by the mean electrostatic potential, HSE06's valence-band top lies 0.17 eV below r²SCAN's, and its conduction-band bottom 0.23 eV above r²SCAN's, whose gap is 0.19 eV with the supercell's settings. Spin–orbit coupling is left out, and may narrow that gap by up to a few tenths of an eV. Unless it is said below, a deep level stays put while those edges move, so its depth changes by that edge's shift.", "The level (+1/0) is shallow: no deeper state of its electron was found by a search that began in PBEsol, and a hydrogen-like model with a calculated band mass of 0.19 free-electron masses binds it by under 0.01 eV. No negative state was found to be stable in the gap (though the crossing (+1/−1) lies only 0.08 eV inside the conduction band).", "At a charge of +1, it has 4 Sb at 2.94 to 2.97 Å and 4 Zn at 3.15 to 3.18 Å, where Zn had 4 Sb at 2.71 Å and 4 Zn at 2.99 Å.", "At a charge of −1 it or the atoms near it can rearrange, but the best such structure that was found misses being stable by 0.16 eV where it comes nearest: it has 4 Sb at 2.95 to 3.05 Å and 5 Zn at 2.99 to 3.41 Å, where Zn had 4 Sb at 2.71 Å and 4 Zn at 2.99 Å, and lies 0.4 Å off the site, and 2 Zn atoms have moved 0.8 to 1.0 Å off their sites.", "With the Fermi level at the valence-band top, the formation energy is 4.83 eV at a charge of −2 and 5.66 eV at −3. By these runs those charges are never stable, and in a larger cell the defect may not keep them.", "The remaining notes are on the crystal's structure and ground state.", "In r²SCAN, a gap as narrow as this crystal's is often half the real one, or less."], "on_the_method": {"known_error": "This sort of defect wasn't checked systematically, but donors' levels deeper than 0.1 eV were 0.4 eV from measured ones on average, and anion vacancies' 0.6 eV; formation energies were 0.5 eV off for Schottky and Frenkel pairs, nearly all in halides, and a like calculation of neutral oxygen vacancies was 0.8 eV off."}}, "run_times": {"this_property": ["Our DFT code, r²SCAN single point (8 atoms, 64 k-points): 8 s on 4 vCPUs (Intel Xeon).", "Our DFT code, HSE06 single point (8 atoms, 147 k-points): 2.0 min on 16 vCPUs (Intel Xeon).", "Our DFT code, HSE06 single point with band energies, 5 runs (8 atoms, 147 k-points): from 2.5 min (bands at 5 k-points) to 4.9 min (bands at 9 k-points) on 16 vCPUs (Intel Xeon), summing to 19 min.", "Our DFT code, r²SCAN single point with band energies (8 atoms, 147 k-points, bands at 4 k-points): 11 s on 4 vCPUs (Intel Xeon).", "Our DFT code, r²SCAN DFPT permittivity and Born charges with their ground state (8 atoms, 75 k-points): 5.6 min on 4 vCPUs (Intel Xeon).", "Our DFT code, r²SCAN DFPT Γ-point phonons with their ground state (8 atoms, 75 k-points): 6.2 min on 16 vCPUs (Intel Xeon).", "pydefect, finite-size charge corrections, 23 runs: 1 to 3 s each on 4 vCPUs, summing to 53 s.", "Its runs, timed or not, include those on the perfect crystal, and any on an element, but not those behind its hull of competing phases."]}}